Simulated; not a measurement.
{"formula": "AgNiScF6", "space_group": "P-31c", "property": "refractive index and optical absorption", "method": {"name": "r²SCAN+U by independent particles, moved to HSE06's gap, without excitons, local fields, phonons or spin–orbit coupling", "program": "dft", "known_error": "We have no test on magnets, and in our tests on 54 other crystals with direct gaps over 1.2 eV, it missed the refractive index measured below the gap by 3% on average."}, "notes": ["In a magnet one shift for all transitions is crude, and those within an ion's own shell, which colour many such crystals, are missing.", "The onsets share the error of HSE06's gap. In our tests on 44 magnetic insulators of 3d metals, HSE06 missed the measured gap, mostly an edge of absorption, by 0.7 eV on average, and was usually too wide.", "The remaining notes are on the crystal's structure and ground state.", "In our tests on five chlorides and bromides, the gap in r²SCAN with a U was up to 1.5 eV too narrow. We have tested no fluoride, whose gap may be several eV too narrow.", "r²SCAN+U can choose the wrong magnetic order, or give one to a crystal that really has none."], "caution": "The crystal's structure or ground state is in some doubt; see the notes after the results.", "structure": {"cell": {"a": 5.392, "c": 10.129}, "sites": [["Ag", "2b", 0, 0, 0], ["Ni", "2c", "1/3", "2/3", 0.25], ["Sc", "2d", "2/3", "1/3", 0.25], ["F", "12i", 0.0018, 0.3704, 0.1436]], "relaxed_in": "r²SCAN+U (U = 2.4 eV on Ni)", "starting_structure": "a calculated one from the Alexandria database"}, "values": {"refractive_index_at_long_wavelengths": 1.53, "electronic_permittivity": 2.35, "refractive_index_at_589_nm": 1.54, "refractive_index_at_589_nm_by_polarisation": {"across c": 1.55, "along c": 1.53}, "birefringence_at_long_wavelengths": 0.025, "birefringence_at_589_nm": 0.026, "abbe_number": 61, "onset_of_direct_absorption_at_1_per_μm_eV": 5.4, "onset_above_band_gap_eV": 0.41, "onset_of_direct_absorption_at_10_per_μm_eV": 6.35, "direct_absorption_at_589_nm_per_μm": 0, "efficiency_of_an_ideal_solar_cell_0.5_μm_thick_by_direct_absorption_percent": 0.0}, "ground_state": {"method": "r²SCAN+U", "program": "dft", "energy_above_hull_meV_per_atom": 53, "magnetic_order": "ferromagnetic", "kind_of_order_is_decided_in_this_method": false}, "notes_on_the_results": {"notes": ["Every transition is moved up by 1.57 eV, which makes the least direct gap 4.99 eV, as in HSE06. That is also its band gap.", "The transition across r²SCAN+U's least direct gap, at Γ, is forbidden or nearly so: its Kane energy 2|p|²/m is under 0.01 eV. No transition at that point up to 3.0 eV higher has a mean Kane energy of 1 eV.", "Direct absorption that is under 1 per μm, but can still matter in a thick piece, begins at the least direct gap of 4.99 eV.", "The polarisations' onsets lie close together: their spread, from where one reaches 1 per μm to where all do, is 0.01 eV.", "Up to 12 eV, the mean ε₂, smoothed by 0.1 eV, has peaks of 0.36 at 5.6 eV, 0.87 at 6.4 eV, 0.32 at 7.1 eV and 2.4 at 10.2 eV.", "The remaining notes are on the crystal's structure and ground state.", "The magnetic order is undecided, since the lowest states are too close to rank with confidence."]}, "run_times": {"this_property": ["HSE06 single point with band energies (18 atoms, 32 k-points, bands at 4 k-points, spin-polarised): 56 s on 16 vCPUs (AMD EPYC).", "r²SCAN+U single point with independent-particle optics (18 atoms, 196 k-points, 167 bands, k·p interpolation between the k-points, spin-polarised): 59 s on 16 vCPUs (AMD EPYC).", "r²SCAN+U single point with independent-particle optics (18 atoms, 196 k-points, 1 k-point for the optics, 49 empty bands, spin-polarised): 32 s on 16 vCPUs (AMD EPYC).", "Together these used 39 vCPU-minutes."]}}